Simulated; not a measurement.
{"molecule": "Rh(NMe2)3", "what": "The cross section and rate for the ionisation of tris(dimethylamido)rhodium by electrons, with its polarisability, in the gas", "formula": "C6H18N3Rh", "ligands": {"NMe2": "dimethylamido"}, "about": "Each species is calculated as one molecule in vacuum, in its lowest form found. Molecules are chosen to fill series, and some have never been made.", "series": ["The ions of M(NMe2)3, in the gas", "The ions of RhX3, in the gas", "The ions of Rh(NMe2)ₙ, in the gas"], "method": {"structure": "The lowest form found of the neutral, a singlet, from starts that the learned potential OrbMol-v2 proposed. It was relaxed in ωB97X-D3(BJ), in PySCF.", "cross_section": "The binary-encounter-Bethe (BEB) model of Kim and Rudd (Phys. Rev. A 50, 3954), a formula with no fitted constant, on the binding and kinetic energies of Hartree–Fock orbitals from PySCF 2.15.1. Those are in def2-TZVP. The level with the largest share (97%) of the orbital that ωB97X-D3(BJ)'s ion lacks is moved to ωB97M-V's vertical ionisation energy, as is any that lies above that, and the others keep Hartree–Fock's energies, which are often too deep. The rates depend strongly on those levels, so they're rougher than the peak. It's the total over all the ions that a collision gives, but leaves out excitation followed by autoionisation. Orbitals of like energies are listed together. Atoms beyond Ne have that basis uncontracted, and SBKJC core potentials, after Huo and Kim (Chem. Phys. Lett. 319, 576). Ionisation from those cores is left out.", "on_G₀W₀'s_levels": "The same sum, on ωB97X-D3(BJ)'s orbitals in that basis, with their binding energies from PySCF's G₀W₀ (density-fitted, by analytic continuation), and with no level moved. Each estimates a band of the photoelectron spectrum, without spin–orbit coupling, though beyond about 20 eV a real band often breaks up into satellites. Levels that DFT puts deeper than 40 eV only keep DFT's energies, and are marked so. A level's make-up is Löwdin's, in the free atoms' orbitals.", "dipole_and_polarisability": "ωB97M-V without its VV10 term, in PySCF, with all electrons in x2c-TZVPPall and diffuse functions. The polarisability is the electronic part alone, from the dipole in small static fields."}, "checks_against_measurements": ["On 1 measured peak cross section of a transition metal's compound, BEB on Hartree–Fock's levels is off by 0.30 Å² (2.0%), but that is too few to judge. BEB on G₀W₀'s levels is off by 9.7%.", "The rates, and the cross sections away from the peak, aren't checked.", "On 23 measured first photoelectron bands of transition metals' compounds (mostly closed shells), G₀W₀ is off by a mean of 0.25 eV (2.6%) and at most 0.7 eV, which passes the limit of 5% that was set beforehand. Their deeper levels aren't checked.", "On 16 measured polarisabilities (of hydrides, halides, three metallocenes and OsO4), ωB97M-V is off by a mean of 0.31 Å³ (3.6%), which passes the limit of 6% that was set beforehand, as do its trends. It had no case like this one, so this counts as unchecked."], "vertical_ionisation_energy_eV": {"ωB97M-V": 6.88, "PBE0-D3(BJ)": 6.59, "r²SCAN-D4": 6.42, "B2GP-PLYP-D3(BJ)": 6.59}, "Hartree–Fock_orbitals_[binding_eV,kinetic_eV,electrons]": [[8.3, 44.3, 2], [9.0, 60.7, 2, "moved to the ionisation energy"], [9.8, 40.8, 4], [11.4, 76.8, 4], [13.4, 43.7, 4], [13.8, 33.1, 6], [13.9, 45.6, 2], [14.4, 27.4, 6], [16.1, 34.5, 2], [16.5, 37.7, 4], [16.6, 26.4, 6], [17.2, 32.5, 6], [22.4, 40.7, 6], [25.6, 37.1, 6], [32.0, 47.9, 6], [65.1, 65.2, 6], [102.8, 43.5, 2], [305.9, 436.0, 12], [423.0, 601.9, 6]], "BEB_cross_section_Å²": {"8 eV": 0.225, "10 eV": 0.967, "12 eV": 2.2, "15 eV": 4.55, "20 eV": 10.4, "30 eV": 19.5, "50 eV": 27.3, "70 eV": 29.1, "100 eV": 28.6, "200 eV": 23.0, "500 eV": 13.7, "1000 eV": 8.33}, "its_peak": {"eV": 77, "Å²": 29.2}, "BEB_rate_coefficient_for_Maxwellian_electrons_m³_per_s": {"kT = 2 eV": {"value": 1.3e-15, "with_the_methods'_highest_and_lowest_ionisation_energies": [1.3e-15, 1.5e-15]}, "kT = 3 eV": {"value": 7.6e-15, "with_the_methods'_highest_and_lowest_ionisation_energies": [7.6e-15, 8.4e-15]}, "kT = 5 eV": {"value": 4.1e-14, "with_the_methods'_highest_and_lowest_ionisation_energies": [4.1e-14, 4.4e-14]}, "kT = 10 eV": {"value": 2e-13, "with_the_methods'_highest_and_lowest_ionisation_energies": [2e-13, 2.1e-13]}}, "on_G₀W₀'s_levels": {"G₀W₀_levels_[binding_eV,kinetic_eV,electrons,make-up]": [[6.9, 60.2, 2, "65% Rh 4d"], [7.3, 46.2, 2, "78% N 2p"], [8.0, 76.0, 4, "92% Rh 4d"], [8.8, 42.9, 4, "66% N 2p"], [12.2, 44.4, 2, "28% N 2p, 27% C 2p"], [12.2, 45.7, 4, "29% C 2p, 26% Rh 4d"], [12.9, 33.4, 6, "54% C 2p, 34% H 1s"], [13.5, 28.0, 6, "59% C 2p, 38% H 1s"], [14.8, 36.7, 6, "44% C 2p, 30% N 2p"], [15.1, 26.8, 6, "52% C 2p, 26% H 1s"], [15.4, 34.8, 4, "39% C 2p, 26% N 2p"], [15.7, 30.5, 2, "43% C 2p, 27% N 2p"], [19.7, 41.9, 6, "30% H 1s, 22% C 2s"], [22.5, 38.3, 6, "48% C 2s, 31% H 1s"], [26.9, 48.7, 6, "44% N 2s, 26% C 2s"], [55.2, 65.5, 2, "100% Rh 4p", "DFT's"], [57.1, 65.3, 4, "98% Rh 4p", "DFT's"], [89.9, 44.0, 2, "97% Rh 4s", "DFT's"], [279.9, 435.5, 12, "99% C 1s", "DFT's"], [392.1, 601.4, 6, "100% N 1s", "DFT's"]], "BEB_cross_section_Å²": {"8 eV": 0.362, "10 eV": 2.06, "12 eV": 3.88, "15 eV": 7.46, "20 eV": 15.0, "30 eV": 25.4, "50 eV": 33.6, "70 eV": 35.2, "100 eV": 34.1, "200 eV": 27.0, "500 eV": 15.9, "1000 eV": 9.61}, "its_peak": {"eV": 72, "Å²": 35.2}, "BEB_rate_coefficient_for_Maxwellian_electrons_m³_per_s": {"kT = 2 eV": 2.3e-15, "kT = 3 eV": 1.3e-14, "kT = 5 eV": 6.2e-14, "kT = 10 eV": 2.7e-13}, "agreement": "Its first level, at 6.89 eV, is within 1% of ωB97M-V's vertical ionisation energy without its spin–orbit shift. Its peak is 21% above that on Hartree–Fock's levels, and its rate at kT = 3 eV is 64% above theirs."}, "in_ωB97M-V": {"dipole_moment_D": 0.0, "mean_polarisability_Å³": 23.9}, "atoms_in_ωB97X-D3(BJ)_Å": "Rh 0.000 0.000 0.000; C 0.840 2.579 1.038; N 0.974 1.136 1.074; C 1.950 0.678 2.043; H 0.092 2.877 0.291; H 0.524 2.974 2.024; H 1.803 3.062 0.778; H 2.955 1.088 1.821; H 2.015 -0.419 2.033; H 1.676 1.000 3.067; C -1.773 -1.880 1.326; N -1.625 -0.647 0.578; C -2.886 0.025 0.329; H -0.794 -2.350 1.489; H -2.418 -2.599 0.783; H -2.238 -1.693 2.313; H -3.393 0.283 1.279; H -2.722 0.951 -0.238; H -3.573 -0.622 -0.251; C 1.492 -1.650 -1.868; N 0.650 -0.489 -1.653; C 0.374 0.250 -2.869; H 2.471 -1.357 -2.296; H 1.017 -2.359 -2.575; H 1.672 -2.175 -0.920; H -0.265 1.117 -2.655; H 1.311 0.614 -3.335; H -0.142 -0.388 -3.613", "run_times": ["ωB97X-D3(BJ) relaxations of a neutral species, with its vibrations, and its single points in four functionals and with spin–orbit coupling, and its ions at that structure, its Hartree–Fock orbitals and its dipole in small fields, in PySCF (28 atoms): 2,401 s on 16 vCPUs (AMD EPYC).", "ωB97X-D3(BJ) single points of a neutral and its cation, with the neutral's Hartree–Fock orbitals and G0W0 levels, in PySCF (28 atoms): 506 s on 16 vCPUs (AMD EPYC)."]}